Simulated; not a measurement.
{"formula": "Hf4PdAg", "space_group": "P4/mmm", "property": "Bader charges", "method": {"name": "r²SCAN, with Bader's analysis of the density", "program": "our DFT code", "known_error": "In our tests on over 100 crystals, our DFT code's and VASP's mean charges of an element differed by 0.01 e in the median, and by about 0.3 e at most, in perchlorates, where our DFT code's match a calculation with all the electrons."}, "notes": ["A Bader charge is not an oxidation state: in a salt it's usually smaller, and in an alloy it also counts how the atoms share the space.", "Our own script averages the atoms' charges, and gives any maximum of the density on a bond between two like atoms of a non-metal or metalloid to those atoms.", "Electrons between the atoms, as in an electride, count as an atom's unless the density has a maximum there.", "The values leave out spin–orbit coupling."], "caution": "Some of these results are doubtful; see the notes after them.", "structure": {"cell": {"a": 3.228, "c": 11.436}, "sites": [["Hf", "2g", 0, 0, 0.3299], ["Hf", "2h", 0.5, 0.5, 0.1531], ["Pd", "1a", 0, 0, 0], ["Ag", "1d", 0.5, 0.5, 0.5]], "relaxed_in": "r²SCAN", "starting_structure": "a calculated one from the Materials Project"}, "values": {"mean_charges_e": {"Hf": null, "Pd": -1.49, "Ag": -1.15}, "mean_basin_volumes_Å3": {"Hf": 17.9, "Pd": 22.2, "Ag": 23.1}, "electrons_outside_the_atoms_per_formula_unit": null}, "ground_state": {"method": "r²SCAN", "program": "our DFT code", "energy_above_hull_meV_per_atom": 2, "magnetic_order": "none"}, "notes_on_the_results": {"notes": ["The density has maxima away from the nuclei, whose 0.51 electrons per formula unit belong to no atom.", "Some are so faint that a small change of the density could remove them. Hf has +0.79 e with them and about +0.66 without, so its charge is not settled."]}, "run_times": {"this_property": ["Our DFT code, r²SCAN single point with Bader charges (6 atoms, 726 k-points): 41 s on 4 vCPUs (AMD EPYC)."]}}